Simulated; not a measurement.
{"formula": "YAg8In3", "space_group": "P3m1", "property": "plasma frequency and Fermi velocity", "method": {"name": "r²SCAN", "program": "The DFT code and BoltzTraP2 26.3.1", "known_error": "In our tests on 28 metals, its plasma frequencies missed the measured ones by 13% in the median and were mostly too high, most of all in the magnets Fe and FeSn, at 1.7 and 2.6 times the measured."}, "notes": ["BoltzTraP2 interpolated the bands from 806 irreducible k-points. The sums over the Fermi surface are at 300 K, without spin–orbit coupling. The plasma frequency is Drude's, unscreened. All electrons are taken to have one mean free path λ, which isn't calculated. Correlations that make electrons heavier are left out."], "structure": {"cell": {"a": 5.561, "c": 8.972}, "sites": [["Y", "1a", 0, 0, 0], ["Ag", "1b", "1/3", "2/3", 0.0717], ["Ag", "1b", "1/3", "2/3", 0.5689], ["Ag", "3d", 0.1631, 0.8369, 0.3213], ["Ag", "3d", 0.5028, 0.4972, 0.8175], ["In", "1a", 0, 0, 0.6276], ["In", "1c", "2/3", "1/3", 0.1289], ["In", "1c", "2/3", "1/3", 0.509]], "relaxed_in": "r²SCAN", "starting_structure": "a calculated one from the Alexandria database"}, "values": {"plasma_frequency_eV": 3.67, "rms_fermi_velocity_1e5_m_per_s": 6.92, "resistivity_times_mean_free_path_1e-16_ohm_m2": 27.9, "lowest_plasma_frequency_eV": 3.57, "highest_plasma_frequency_eV": 3.85, "resistivity_times_mean_free_path_along_best_axis_1e-16_ohm_m2": 26.8, "resistivity_times_mean_free_path_along_worst_axis_1e-16_ohm_m2": 28.5}, "ground_state": {"method": "r²SCAN", "program": "dft", "energy_above_hull_meV_per_atom": 81, "magnetic_order": "none"}, "notes_on_the_results": {"notes": ["The plasma frequency is 3.57 eV in the ab plane and 3.85 along c, with a root mean square of 3.67. On their own k-mesh, these sums have 0.22 states per eV and atom at the Fermi level.", "The resistivity times λ is 28.5 × 10⁻¹⁶ Ω m² in the ab plane and 26.8 along c, with a harmonic mean of 27.9."]}, "run_times": {"this_property": ["r²SCAN single point with band energies, 7 runs (12 atoms, 240 k-points): from 10 s (bands at 119 k-points) to 79 s (bands at 320 k-points) on 16 vCPUs, summing to 4.1 min.", "BoltzTraP2, band interpolation and Boltzmann transport, 4 runs (12 atoms, 6 bands): from 7 s (54 irreducible k-points) to 11 s (806 irreducible k-points) on 4 vCPUs (AMD EPYC), summing to 33 s.", "Together these used 68 vCPU-minutes."]}}